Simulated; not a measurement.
{"material": "amorphous Ca₀.₉Ta₀.₁O₁.₁₅ on GaN", "family": "amorphous insulators on GaN and silicon carbide", "design": {"channel": "GaN", "host": "Ca", "guest": "Ta", "share": 0.1, "nitrogen": 0}, "what": "one cell of amorphous Ca₀.₉Ta₀.₁O₁.₁₅", "formula": "Ca50Ta6O65", "method": "Quenched from the melt with the learned potential PET-MAD, which also gave the vibrations, and relaxed with its cell in r²SCAN (our DFT code). The gap with vibrations is from one snapshot, so its difference from the gap at rest is noisy. A gap is at Γ. It passes over one filled level for every 20 anions, and up to as many empty ones that are spread over fewer than ten atoms. Our DFT code is version 0.2.0, and VASP is version 6.6.1, in our patched build r10. PET-MAD gives forces in two ways, as the gradient of its energy and by a quicker direct prediction, which needn't agree with it. This cell was quenched with the gradient, and the glasses in the method's own check against measurements with the direct forces. The optical permittivity is from r²SCAN in VASP.", "check_against_measurements": {"summary": "Barriers for holes were compared with 18 photoemission values from three groups, mostly of simple oxides on GaN. A change of insulator within one group's values was 0.63 eV off, against 1.03 eV for predicting no change, but among the metal oxides alone it was hardly better than predicting no change. Barriers for electrons failed the same check (1.6 eV off, no better than no change), and oxynitrides, the interface's own dipole and the other properties are unchecked.", "properties": {"barrier for holes": {"bar": "missed, with an error in a change of 0.63 eV, where 0.5 was allowed and predicting no change gives 1.03", "least_change_taken_as_resolved": "0.65 eV"}}, "failed": {"barrier for electrons": "an error in a change of 1.63 eV, against a bar of 0.50 and 1.60 for predicting no change"}}, "known_limit": "Against 12 measured cases on GaN and SiC, ten of this method's conduction edges were within about 0.8 eV, as often high as low. MgO's was about 3 eV too low, and that of an oxide of Al and Ti 1.5 eV too high. So a change in the barrier for electrons between insulators was no better than predicting none.", "caveats": ["By our own rule, a cell is partly crystallised if its cations' strongest Bragg peak is over half a perfect crystal's. Glassy ones have 0.15 to 0.4 of it, and some lie between.", "The hybrid's gaps of these glasses can miss those of real films by about 2 eV either way. Silica's is 9.9 eV against a measured 8.9 (Afanas'ev and Stesmans, 2000), and MgO's barriers on GaN are 2.3 eV for holes and 0.1 for electrons, against a measured 1.2 and 2.8 (Supardan and colleagues, 2019)."], "quench_ps": 13.8, "partly_crystallised": false, "density_g_cm3": 3.758, "optical_permittivity_zz": 3.403, "gap_ev": {"r2scan": 3.65, "hse06": 4.61, "dielectric_dependent_pbe0": 5.723, "dielectric_dependent_pbe0_with_vibrations": 5.619}, "cations": {"Ca": {"anions_around": 5.62, "median_bond_angstrom": 2.356}, "Ta": {"anions_around": 5.667, "median_bond_angstrom": 1.983}}, "largest_force_left_ev_angstrom": 0.057, "structure_from_learned_potential": {"lattice_angstrom": [[12.239, 0.0, 0.0], [0.0, 12.239, 0.0], [0.0, 0.0, 12.239]], "sites_fractional": [["O", 0.5392, 0.3634, 0.9446], ["Ca", 0.3332, 0.309, 0.2198], ["O", 0.8674, 0.9301, 0.6812], ["O", 0.4338, 0.1823, 0.3143], ["Ca", 0.0302, 0.0757, 0.27], ["O", 0.0215, 0.4214, 0.4691], ["Ca", 0.2156, 0.7114, 0.892], ["Ca", 0.7258, 0.0526, 0.6736], ["O", 0.6684, 0.4484, 0.4559], ["Ca", 0.9316, 0.7239, 0.925], ["Ta", 0.6044, 0.5571, 0.5387], ["O", 0.8983, 0.065, 0.1438], ["O", 0.4753, 0.883, 0.4088], ["Ca", 0.5822, 0.0766, 0.4156], ["O", 0.6866, 0.9487, 0.5158], ["O", 0.6562, 0.2488, 0.1495], ["O", 0.4351, 0.7048, 0.2674], ["O", 0.2085, 0.513, 0.2574], ["Ca", 0.0197, 0.5456, 0.7194], ["Ca", 0.0135, 0.8174, 0.6776], ["O", 0.299, 0.2927, 0.8463], ["O", 0.8973, 0.6876, 0.7449], ["O", 0.2454, 0.071, 0.8601], ["O", 0.6751, 0.7422, 0.1529], ["O", 0.5892, 0.4726, 0.6702], ["Ca", 0.114, 0.8645, 0.0627], ["Ca", 0.5311, 0.1186, 0.172], ["Ca", 0.2196, 0.8703, 0.5163], ["Ca", 0.2767, 0.0539, 0.2557], ["Ca", 0.4726, 0.78, 0.804], ["Ta", 0.6583, 0.6973, 0.9908], ["Ca", 0.8628, 0.2639, 0.794], ["O", 0.5006, 0.1405, 0.5785], ["Ca", 0.3598, 0.5589, 0.1301], ["Ca", 0.8819, 0.2396, 0.4909], ["Ta", 0.4088, 0.2816, 0.9547], ["O", 0.2302, 0.3295, 0.4216], ["Ca", 0.327, 0.4902, 0.394], ["O", 0.5958, 0.9054, 0.7427], ["Ca", 0.1592, 0.2466, 0.0284], ["O", 0.3494, 0.5982, 0.8155], ["O", 0.0314, 0.2526, 0.6042], ["O", 0.4389, 0.7653, 0.5915], ["Ca", 0.6599, 0.192, 0.9591], ["O", 0.3671, 0.9414, 0.1472], ["Ca", 0.2834, 0.7973, 0.2293], ["O", 0.9719, 0.5899, 0.288], ["Ca", 0.6737, 0.8436, 0.3671], ["O", 0.7724, 0.2249, 0.6407], ["Ca", 0.951, 0.0176, 0.8383], ["Ca", 0.6661, 0.9473, 0.9031], ["Ta", 0.4429, 0.7355, 0.4321], ["O", 0.7768, 0.0905, 0.8536], ["O", 0.2287, 0.7008, 0.0812], ["O", 0.5758, 0.0263, 0.0291], ["Ca", 0.0931, 0.5762, 0.1262], ["Ca", 0.5816, 0.5973, 0.2412], ["O", 0.3723, 0.1881, 0.0734], ["O", 0.8945, 0.441, 0.7761], ["O", 0.0788, 0.8674, 0.8782], ["O", 0.7992, 0.3236, 0.9649], ["O", 0.5949, 0.6778, 0.4153], ["O", 0.5585, 0.581, 0.0412], ["Ca", 0.8058, 0.908, 0.1435], ["Ca", 0.1347, 0.2153, 0.7677], ["O", 0.3226, 0.9762, 0.6676], ["O", 0.2038, 0.5151, 0.546], ["O", 0.2839, 0.7196, 0.4247], ["Ca", 0.099, 0.5933, 0.4195], ["Ca", 0.681, 0.4242, 0.062], ["O", 0.2417, 0.2332, 0.6146], ["Ca", 0.0996, 0.095, 0.5419], ["Ca", 0.9305, 0.4575, 0.9518], ["Ca", 0.5338, 0.8724, 0.1484], ["O", 0.9767, 0.7529, 0.1074], ["O", 0.9113, 0.2839, 0.2868], ["O", 0.0424, 0.8008, 0.4895], ["O", 0.7146, 0.6442, 0.5952], ["Ca", 0.7416, 0.7955, 0.6949], ["O", 0.2328, 0.0362, 0.4335], ["O", 0.6482, 0.9932, 0.2566], ["Ca", 0.9159, 0.2368, 0.074], ["Ca", 0.3953, 0.0096, 0.9753], ["O", 0.4784, 0.1646, 0.8758], ["Ca", 0.6259, 0.29, 0.5743], ["Ca", 0.511, 0.5178, 0.8464], ["O", 0.7917, 0.591, 0.9936], ["O", 0.4542, 0.449, 0.2576], ["O", 0.9506, 0.08, 0.4347], ["Ca", 0.8778, 0.9264, 0.4858], ["O", 0.7734, 0.8143, 0.9632], ["O", 0.8448, 0.8463, 0.3141], ["O", 0.0771, 0.5798, 0.9011], ["O", 0.0458, 0.3865, 0.0825], ["O", 0.73, 0.4927, 0.2271], ["O", 0.094, 0.0066, 0.7029], ["O", 0.1991, 0.786, 0.699], ["O", 0.1328, 0.9172, 0.2353], ["Ca", 0.4985, 0.9408, 0.5949], ["Ca", 0.6059, 0.3453, 0.3013], ["Ca", 0.084, 0.3547, 0.2776], ["Ca", 0.3776, 0.1531, 0.7234], ["O", 0.6292, 0.6603, 0.8346], ["O", 0.6902, 0.2211, 0.4105], ["O", 0.3205, 0.8639, 0.8788], ["O", 0.3177, 0.4, 0.0324], ["O", 0.1418, 0.4055, 0.7153], ["O", 0.0171, 0.1957, 0.907], ["O", 0.1642, 0.1987, 0.2041], ["Ca", 0.2263, 0.4631, 0.869], ["Ca", 0.7617, 0.5531, 0.7535], ["O", 0.5457, 0.8055, 0.9737], ["Ta", 0.2204, 0.9395, 0.7787], ["Ca", 0.8563, 0.4521, 0.3501], ["Ca", 0.8356, 0.6458, 0.1776], ["Ca", 0.3085, 0.6363, 0.6354], ["Ca", 0.3407, 0.18, 0.4716], ["Ca", 0.0087, 0.7903, 0.3008], ["Ca", 0.7791, 0.1508, 0.2638], ["Ta", 0.1452, 0.3611, 0.5601], ["O", 0.4466, 0.5699, 0.5092]]}, "structure_after_r2scan": {"lattice_angstrom": [[12.223, -0.243, 0.185], [-0.243, 12.195, -0.09], [0.185, -0.09, 12.248]], "sites_fractional": [["O", 0.5571, 0.3578, 0.9268], ["Ca", 0.3312, 0.3252, 0.209], ["O", 0.8665, 0.9248, 0.6792], ["O", 0.435, 0.205, 0.3117], ["Ca", 0.0176, 0.082, 0.2629], ["O", 0.0059, 0.4033, 0.4731], ["Ca", 0.2203, 0.7068, 0.8997], ["Ca", 0.7286, 0.0481, 0.6734], ["O", 0.6559, 0.4529, 0.4528], ["Ca", 0.9375, 0.7224, 0.927], ["Ta", 0.5945, 0.5597, 0.5398], ["O", 0.8978, 0.0627, 0.1305], ["O", 0.4772, 0.8888, 0.4142], ["Ca", 0.5888, 0.0843, 0.4159], ["O", 0.6888, 0.9643, 0.5076], ["O", 0.6412, 0.2537, 0.146], ["O", 0.4434, 0.7177, 0.2619], ["O", 0.2212, 0.4847, 0.2312], ["Ca", 0.0305, 0.5486, 0.7297], ["Ca", 0.0124, 0.8168, 0.6758], ["O", 0.2937, 0.2838, 0.8532], ["O", 0.9016, 0.6809, 0.7442], ["O", 0.2292, 0.0626, 0.8849], ["O", 0.6839, 0.7481, 0.151], ["O", 0.5784, 0.4716, 0.6678], ["Ca", 0.1207, 0.8668, 0.064], ["Ca", 0.5165, 0.1168, 0.1713], ["Ca", 0.2332, 0.8677, 0.5288], ["Ca", 0.2697, 0.0606, 0.2635], ["Ca", 0.4712, 0.777, 0.8098], ["Ta", 0.6671, 0.6953, 0.9922], ["Ca", 0.87, 0.2597, 0.7876], ["O", 0.4978, 0.1501, 0.5725], ["Ca", 0.3716, 0.5707, 0.1287], ["Ca", 0.8835, 0.2317, 0.4922], ["Ta", 0.4162, 0.2854, 0.9464], ["O", 0.2212, 0.3371, 0.4279], ["Ca", 0.3074, 0.5065, 0.3901], ["O", 0.5988, 0.9016, 0.7422], ["Ca", 0.1686, 0.2063, 0.0164], ["O", 0.3518, 0.6076, 0.8187], ["O", 0.0252, 0.2436, 0.6153], ["O", 0.4225, 0.7726, 0.5897], ["Ca", 0.6602, 0.1929, 0.9545], ["O", 0.3748, 0.9569, 0.155], ["Ca", 0.2893, 0.8081, 0.2346], ["O", 0.9792, 0.5791, 0.2854], ["Ca", 0.6721, 0.8533, 0.3602], ["O", 0.7693, 0.2257, 0.6398], ["Ca", 0.9436, 0.0098, 0.8451], ["Ca", 0.6657, 0.9465, 0.9044], ["Ta", 0.4419, 0.7395, 0.4318], ["O", 0.7764, 0.0896, 0.849], ["O", 0.228, 0.705, 0.0917], ["O", 0.5722, 0.032, 0.0243], ["Ca", 0.1012, 0.5653, 0.1287], ["Ca", 0.5847, 0.6, 0.2451], ["O", 0.3715, 0.1992, 0.068], ["O", 0.8955, 0.4405, 0.7769], ["O", 0.0779, 0.8636, 0.8824], ["O", 0.8077, 0.3192, 0.9702], ["O", 0.5922, 0.6846, 0.4178], ["O", 0.564, 0.5794, 0.0455], ["Ca", 0.825, 0.8944, 0.1366], ["Ca", 0.1346, 0.2064, 0.7678], ["O", 0.3254, 0.9784, 0.6823], ["O", 0.1754, 0.5231, 0.5532], ["O", 0.2836, 0.719, 0.4156], ["Ca", 0.0502, 0.5973, 0.4518], ["Ca", 0.6818, 0.4222, 0.0612], ["O", 0.2371, 0.2364, 0.6128], ["Ca", 0.1027, 0.0896, 0.5429], ["Ca", 0.9294, 0.4593, 0.951], ["Ca", 0.5374, 0.8754, 0.1452], ["O", 0.9711, 0.766, 0.1105], ["O", 0.919, 0.2751, 0.2632], ["O", 0.0411, 0.7902, 0.4912], ["O", 0.7077, 0.6469, 0.597], ["Ca", 0.7452, 0.7849, 0.7168], ["O", 0.2457, 0.034, 0.4432], ["O", 0.6438, 0.0012, 0.2535], ["Ca", 0.9321, 0.2357, 0.0614], ["Ca", 0.3949, 0.0147, 0.9745], ["O", 0.4755, 0.1625, 0.8659], ["Ca", 0.6287, 0.2959, 0.5742], ["Ca", 0.5024, 0.5195, 0.8619], ["O", 0.7975, 0.5941, 0.0014], ["O", 0.4519, 0.4628, 0.2615], ["O", 0.9589, 0.0754, 0.4363], ["Ca", 0.8749, 0.9216, 0.4868], ["O", 0.781, 0.8176, 0.9496], ["O", 0.8481, 0.8391, 0.3155], ["O", 0.0756, 0.5849, 0.9083], ["O", 0.0774, 0.3788, 0.0372], ["O", 0.7288, 0.4925, 0.2265], ["O", 0.0996, 0.0018, 0.7049], ["O", 0.1956, 0.7829, 0.7064], ["O", 0.1335, 0.9264, 0.2346], ["Ca", 0.4999, 0.9437, 0.5997], ["Ca", 0.5852, 0.3436, 0.3023], ["Ca", 0.089, 0.3504, 0.2866], ["Ca", 0.3762, 0.1572, 0.7171], ["O", 0.6386, 0.653, 0.8376], ["O", 0.7027, 0.2357, 0.4005], ["O", 0.3204, 0.8645, 0.8848], ["O", 0.3572, 0.4241, 0.0084], ["O", 0.1409, 0.4013, 0.7231], ["O", 0.0134, 0.1771, 0.9003], ["O", 0.1634, 0.1968, 0.202], ["Ca", 0.2081, 0.4464, 0.8945], ["Ca", 0.7607, 0.542, 0.7433], ["O", 0.5523, 0.7993, 0.9757], ["Ta", 0.2152, 0.9345, 0.7902], ["Ca", 0.8414, 0.4252, 0.3395], ["Ca", 0.8385, 0.6465, 0.189], ["Ca", 0.3034, 0.6308, 0.6431], ["Ca", 0.3436, 0.1936, 0.47], ["Ca", 0.0169, 0.7939, 0.3014], ["Ca", 0.7673, 0.1565, 0.2388], ["Ta", 0.1343, 0.3588, 0.5676], ["O", 0.4369, 0.5735, 0.5098]]}, "run_times": ["r²SCAN and HSE06 on the channel's crystal in our DFT code (4 atoms): 11 s on 16 vCPUs (Intel Xeon).", "melt and quench of the insulator on the channel with PET-MAD, 10 runs (298 atoms): 1,281 to 9,546 s each on 16 vCPUs (AMD EPYC).", "r²SCAN relaxation of the stack in our DFT code, 10 runs (388 atoms): 786 to 1,795 s each on 16 vCPUs (Intel Xeon).", "melt, quench and vibrations of the glass with PET-MAD, on its energy's gradient, 6 runs (121 atoms): 3,765 to 4,994 s each on 4 vCPUs (AMD EPYC, Intel Xeon).", "r²SCAN relaxation of the glass in our DFT code, 6 runs (121 atoms): 132 to 537 s each on 16 vCPUs (AMD EPYC).", "levels of the glass in our DFT code, once with HSE06 and twice with dielectric-dependent PBE0, 6 runs (121 atoms): 361 to 793 s each on 16 vCPUs (AMD EPYC)."]}